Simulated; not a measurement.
{"formula": "LaCoN3", "space_group": "C2/m", "property": "orbital make-up of the electronic states", "method": {"name": "r²SCAN, with Löwdin's projections of the states", "program": "our DFT code", "known_error": "In our tests on 61 crystals, our DFT code and VASP agreed within 0.05 eV on a centre and 1 point on a share nine times in ten, but another choice of orbitals often changes a share by 10 to 60% of itself, and typically moves a centre by 0.1 eV, or by 0.3 for an early metal's d and 0.7 for a metal's p."}, "notes": ["Our DFT code projects the states on free atoms' orbitals, made orthogonal by Löwdin's method, and our own script averages over energy, so counts and shares are approximate.", "A shell's centre is the mean energy of the middle 80% of its filled states, over all its element's atoms, and its marks are the means around their 10% and 90% points. Its count includes its share of the bonds, so a formally empty shell has one too.", "What a shell has below the lowest energy that is counted, as in the 2s bands of N, O and F, is left out, so its count can be short.", "Energies are from the valence-band top, and states are counted down to −12 eV. A shell may have gaps between its marks, so its centre is a mean and needn't be a level. Weight in a distant band can pull a mark far out, and the centre too.", "The shares of the highest filled and the lowest empty state are means over any states that are degenerate with them. Those within 0.3 eV can differ, since a flatter band nearby can outweigh that state.", "The rest of the states lies in shells that aren't named, such as most elements' outer s, or in no orbital, as between the atoms. Most metals' empty p shells aren't projected on, so their neighbours' counts and shares take in part of that weight.", "The d shell of La is wide enough to take in part of the neighbours' states, so its weight in the filled states can be too high.", "The f shell of La is empty in the free atom, so its count is mixed in from other states, and its weight in the filled states depends much on the projection.", "r²SCAN puts the empty f levels of La too low, so their share of the lowest empty states can be too high.", "The remaining notes are on the crystal's structure and ground state.", "r²SCAN puts the magnetic metals Cr, Fe and Co too low in energy beside many of their compounds, so this crystal's energy above the hull may be too high."], "values": {"filled_shells": {"La 5d": {"electrons_per_atom": 1.5, "centre_eV": -3.21, "lower_mark_eV": -6.9, "upper_mark_eV": -0.8}, "La 4f": {"electrons_per_atom": 0.2, "centre_eV": -2.28, "lower_mark_eV": -5.4, "upper_mark_eV": -0.2}, "Co 3d": {"electrons_per_atom": 7.5, "centre_eV": -1.93, "lower_mark_eV": -4.7, "upper_mark_eV": -0.6}, "N 2p": {"electrons_per_atom": 3.4, "centre_eV": -5.59, "lower_mark_eV": -8.1, "upper_mark_eV": -1.5}}, "shares_within_0.3_eV_of_the_valence_band_top_percent": {"Co 3d": 60, "N 2p": 26, "La 5d": 7, "La 4f": 4, "the rest": 2}, "shares_within_0.3_eV_of_the_conduction_band_bottom_percent": {"Co 3d": 41, "N 2p": 28, "La 5d": 18, "La 4f": 6, "the rest": 7}, "shares_of_the_highest_filled_state_percent": {"Co 3d": 63, "N 2p": 25, "La 4f": 5, "La 5d": 5, "the rest": 2}, "shares_of_the_lowest_empty_state_percent": {"N 2p": 42, "La 5d": 25, "Co 3d": 18, "La 4f": 5, "the rest": 11}}, "structure": {"cell": {"a": 10.707, "b": 4.047, "c": 7.445, "beta": 103.04}, "sites": [["La", "4i", 0.1645, 0, 0.2996], ["Co", "4i", 0.4587, 0, 0.3457], ["N", "4i", 0.3506, 0, 0.9617], ["N", "4i", 0.3669, 0, 0.5266], ["N", "4i", 0.3943, 0, 0.1207]], "relaxed_in": "r²SCAN", "starting_structure": "a calculated one from the Materials Project"}, "ground_state": {"method": "r²SCAN", "program": "our DFT code", "energy_above_hull_meV_per_atom": 36, "magnetic_order": "none"}, "notes_on_the_results": {"notes": ["The remaining notes are on the crystal's structure and ground state.", "At its size, the gap in r²SCAN is typically 20 to 40% too narrow, by our tests, and can be under half the real one."]}, "run_times": {"this_property": ["Our DFT code, r²SCAN single point with density of states (10 atoms, 256 k-points, 1,800-point k-mesh for the density of states): 24 s on 16 vCPUs (AMD EPYC)."]}}